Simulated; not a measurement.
{"formula": "WO2F2", "space_group": "Cmcm", "property": "one free layer's structure and bands, and the energy to peel it off the crystal", "method": {"name": "r²SCAN+rVV10, with HSE06 for the gap that is marked so", "program": "dft", "known_error": "In our tests its exfoliation energies lay within the wide scatter of measurements for three crystals and 35% under the one measurement for a fourth, the gaps of 11 monolayers were on average a fifth narrower than tunnelling spectra give on a substrate (which itself narrows them), and the ionisation energies of three dichalcogenides were within 0.15 eV of the usual values on a substrate, so that with the narrow gaps their affinities came out 0.4 to 0.6 eV too large, while wide-gap BN's ionisation energy was 1.5 eV too small. Those tests were all without HSE06."}, "notes": ["Here k is in the reciprocal vectors of the layer's cell.", "The layer's other figures leave out spin–orbit coupling.", "The shortest contact between the crystal's layers is F–F.", "The layer was relaxed with about 14 Å of vacuum between its images, keeping its symmetry, and wasn't tested for distortions or unstable vibrations. Its cell is converged to about 0.3% by its stress, with any steps made between relaxations in fixed cells.", "The space group and the ground state are the bulk crystal's, as are the sizes of the errors in the later notes, though their warnings about the method hold for the layer too.", "The remaining notes are on the crystal's structure and ground state.", "In a wide-gap oxide of Ti, V, Nb, Ta, Mo or W, the gap in r²SCAN+rVV10 is typically 0 to 15% below the measured edge of absorption, by our tests.", "With spin–orbit coupling a gap in r²SCAN+rVV10 is usually too narrow, so it needn't be nearer the real one than the gap without."], "caution": "Some of these results are doubtful; see the notes after them.", "structure": {"free_layer": {"layer_group_in_its_standard_setting": "cm2m", "cell": {"a": 3.86, "b": 3.86, "gamma": 90.24}, "columns": ["element", "x", "y", "height_Å"], "atoms": [["W", 0.8164, 0.1836, 0.0], ["O", 0.2696, 0.226, 0.0], ["O", 0.774, 0.7304, 0.0], ["F", 0.7453, 0.2546, -1.807], ["F", 0.7453, 0.2546, 1.807]], "relaxed_in": "r²SCAN+rVV10"}, "bulk_crystal": {"cell": {"a": 5.44, "b": 5.481, "c": 8.343}, "sites": [["W", "4c", 0, 0.1834, 0.25], ["O", "8g", 0.2485, 0.9797, 0.25], ["F", "8f", 0, 0.2532, 0.0323]], "relaxed_in": "r²SCAN+rVV10", "starting_structure": "a calculated one from the Materials Project"}}, "values": {"exfoliation_energy_meV_per_Å2": 24.1, "exfoliation_energy_meV_per_atom": 72, "layer_band_gap_eV": 3.19, "layer_gap_is_direct": false, "layer_least_direct_gap_eV": 4.47, "layer_valence_top_at": "k = (0.5, −0.5)", "layer_conduction_bottom_at": "a point near k = (0.06, 0.06)", "layer_band_gap_hse06_eV": 4.16, "layer_band_gap_with_spin_orbit_eV": 3.0, "layer_ionisation_energy_eV": 9.13, "layer_electron_affinity_eV": 5.94, "layer_magnetic_order": "none", "layer_thickness_between_outermost_nuclei_Å": 3.61, "layer_strain_when_freed_percent": {"least": -0.2, "greatest": 0.1}, "layer_spacing_in_the_crystal_Å": 4.17, "shortest_contact_between_layers_Å": 2.76}, "ground_state": {"method": "r²SCAN+rVV10", "program": "dft", "energy_above_hull_meV_per_atom": 0, "magnetic_order": "none"}, "notes_on_the_results": {"notes": ["Where the edges lie is less sure than the gap, since other valleys may come close.", "In HSE06, by the DFT code, at the same positions and without spin–orbit coupling, the layer's gap is 4.16 eV, indirect by 1.33 eV. The crystal's gap in HSE06 is 4.23 eV.", "In the DFT code's r²SCAN+rVV10, the layer's gap is 3.00 eV with spin–orbit coupling and 3.19 eV without."]}, "run_times": {"this_property": ["r²SCAN+rVV10 single point, 6 runs: from 7 s (5 atoms, 36 k-points, cell with vacuum) to 12 s (10 atoms, 144 k-points) on 4 vCPUs (AMD EPYC), summing to 62 s.", "r²SCAN+rVV10 relaxation in a fixed cell, 4 runs (5 atoms, 36 k-points, cell with vacuum): from 9 s to 17 s (both of those: 5 steps) on 4 vCPUs (AMD EPYC), summing to 45 s.", "r²SCAN+rVV10 single point with band energies, 6 runs (5 atoms, 36 k-points): from 10 s (bands at 14 k-points) to 19 s (bands at 62 k-points) on 4 vCPUs (AMD EPYC), summing to 86 s.", "HSE06 single point with band energies, 2 runs: 12 s (5 atoms, 32 k-points, bands at 2 k-points, cell with vacuum) and 15 s (10 atoms, 75 k-points, bands at 5 k-points) on 16 vCPUs (AMD EPYC).", "r²SCAN+rVV10+SOC single point with band energies, 2 runs (5 atoms, 24 k-points, cell with vacuum): 7 s (bands at 15 k-points) and 9 s (with a search for the band edges over many further k-points) on 16 vCPUs (AMD EPYC).", "Together these used 24 vCPU-minutes."]}}